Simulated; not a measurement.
{"formula": "Y2Cu3ZnGe4", "space_group": "P-4m2", "property": "optical response and colour of a metal", "method": {"name": "r²SCAN", "program": "dft", "known_error": "In our tests on 21 metals, its reflectance near 633 nm missed the measured one by 4 percentage points in the median, but by 19 to 28 in copper, TiN and AuAl₂, and in an earlier test by 38 in VN."}, "notes": ["The spectrum is that of independent particles, without local fields or spin–orbit coupling. The free electrons' damping isn't calculated, but taken as 0.1 eV. The transitions between bands are smeared by 0.1 eV, and their lifetimes, which would smooth peaks and dips, are left out.", "A reflectance is a flat surface's at normal incidence, and the colour is that of its mirror reflection in daylight. They and ε are means over polarisations. The film is free-standing and has that mean ε, and the sunlight is AM1.5G. The sphere is far smaller than the wavelength, and a value for a range is a mean over photon energy.", "r²SCAN puts the filled d bands of Cu too high, so any transitions from them begin too low, in a true metal by some tenths of an eV.", "The lowest plasmon is taken as the first energy at which ε₁ rises through zero with an ε₂ under 2, or under 5 if that zero is sharp. The strongest peak of energy loss can lie far higher. Over 8 eV ε₁ often grazes zero, so the plasmon can be many eV wide, and another zero could have counted. Its energy hasn't been tested against measurement."], "values": {"unscreened_plasma_energy_of_free_electrons_eV": 4.36, "least_unscreened_plasma_energy_over_polarisations_eV": 2.44, "polarisation_of_plasmon_and_onset": "across c", "lowest_plasmon_eV": 15.41, "interband_onset_eV": null, "reflectance_percent": {"450 nm": 53, "550 nm": 53, "633 nm": 54, "650 nm": 53}, "permittivity_at_633_nm": {"ε1": 4.4, "ε2": 24}, "interband_ε2": {"0.5 eV": 39, "0.75 eV": 20, "1 eV": 28, "1.25 eV": 22, "1.5 eV": 22, "2 eV": 24, "3 eV": 16, "5 eV": 8.7}, "colour_CIELAB": {"L*": 78, "a*": 0, "b*": 1, "C*": 1}, "sunlight_absorbed_by_an_opaque_piece_percent": 43, "daylight_through_a_10_nm_film_percent": 20, "width_of_hyperbolic_range_eV": 0.0, "absorption_of_a_small_sphere_in_water_um2_per_um3": {"400 to 700 nm": 13, "700 to 1350 nm": 5.3}, "mean_interband_ε2_from_800_to_2500_nm": 24}, "structure": {"cell": {"a": 4.046, "c": 10.431}, "sites": [["Y", "2g", 0, 0.5, 0.2501], ["Cu", "1a", 0, 0, 0], ["Cu", "2g", 0, 0.5, 0.6347], ["Zn", "1b", 0.5, 0.5, 0], ["Ge", "1c", 0.5, 0.5, 0.5], ["Ge", "1d", 0, 0, 0.5], ["Ge", "2g", 0, 0.5, 0.859]], "relaxed_in": "r²SCAN", "starting_structure": "a calculated one from the Alexandria database"}, "ground_state": {"method": "r²SCAN", "program": "dft", "energy_above_hull_meV_per_atom": 35, "magnetic_order": "none"}, "notes_on_the_results": {"notes": ["The free electrons' plasma energy is 4.36 eV (5.0 across c and 2.4 along c). The plasmon is given for light polarised across c, where the crystal conducts best. That polarisation's ε₁ first rises through zero at 1.51 eV, but with an ε₂ of 21 that is too damped to count as a plasmon. The lowest zero that is sharp, or has little loss, is the plasmon at 15.41 eV.", "Up to 8 eV, the mean ε₂ of the transitions between bands has a local peak of 29 at 1.0 eV. For light polarised across c, the ε₂ of the transitions between bands is already over 1 at 0.3 eV, the lowest energy that is looked at, so no onset is given. A clear window, in which it stays under 1 just above the plasmon, is looked for only where the plasmon lies under 5 eV.", "At 633 nm, depending on the polarisation, it reflects 53% across c and 56% along c, a contrast of 3 points.", "The absorption of a small sphere of it in water has no strong, clear peak between 0.5 and 5 eV, but rises to 62 μm² per μm³ by 5 eV. The sphere's plasmon needs ε₁ near −3.5 and a small ε₂.", "From 2.46 eV to 3.98 eV, ε₁ is negative for one polarisation and positive for another, and that is the widest of several such stretches. But to count as hyperbolic it has to be larger in size than ε₂ in both, and no such range is 0.05 eV wide. Within that stretch it comes nearest at 3.20 eV, where ε is −4.1 + 16i across c and 2.6 + 14i along c."]}, "run_times": {"this_property": ["r²SCAN single point with independent-particle optics (10 atoms, 384 k-points, 192-point k-mesh for the optics, 135 bands, k·p interpolation between the k-points): 96 s on 4 vCPUs (AMD EPYC)."]}}